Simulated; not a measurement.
{"subject": "Diffusion of one Pb adatom on Re(0001)", "series": ["Adatoms on Re(0001), in which the adatom changes", "Pb adatoms on metals' close-packed faces, in which the substrate's metal changes"], "substrate": "The cell has Re₆₄ and one adatom, in 11.01 × 11.01 Å at 60°, and is 22.2 Å high. It was cut from the hcp crystal (a = 2.752 Å in r²SCAN+rVV10, and r²SCAN+rVV10's c/a of 1.618), with close-packed rows along x, and its lowest 32 atoms are held. The clean slab was relaxed in each semilocal method, also from one random shake, which found nothing lower by over 0.02 eV. No other reconstruction was tried, whatever the real face does.", "method": {"r²SCAN+rVV10": "Plane-wave PAW in the DFT code, with a cutoff of 450 eV (the middle of a smooth one), 3 × 3 k-points centred on Γ, Gaussian smearing of 0.15 eV extrapolated to zero, and a dipole correction. Sites and saddles were run without spin, unless a test of each found a lower magnetic state. Each site and saddle is converged to 0.03 eV/Å on DFT's own forces, and each saddle's DFT curvature along its path is negative or nearly zero, unless a doubt says otherwise. Forces had an SCF tolerance of 1e-6 eV an atom, which is looser than the default. Each energy had the default, and the program's search for lower electronic states.", "PBEsol": "Converged in the same way at its own lattice constant (-0.0%), with a cutoff of 420 eV. Its points began at r²SCAN+rVV10's, and it had no search of its own for other sites or paths.", "RPBE": "Converged in the same way at its own lattice constant (+1.2%), with a cutoff of 420 eV. Its points began at r²SCAN+rVV10's, and it had no search of its own for other sites or paths.", "search": "The learned potential PET-MAD-S v1.6.0 and then PET-OMAD-S v1.0.0, corrected to this case's 17 r²SCAN+rVV10 points, proposed the structures. From 6 unlike places it found 2 sites and traced 2 paths between sites, and 5 exchanges with one surface atom, of which DFT followed the lowest if it came within about 0.6 eV of the hops. Every energy here is DFT's, but which sites a saddle joins, and the stability of each point in other directions, rest on that corrected potential. An exchange that DFT didn't follow can still end far below the adatom's lowest site.", "left_out": "The energies have no zero-point or thermal part, and no spin–orbit coupling. The cell is neutral, and the surface has no defects but those named."}, "known_errors": ["Against 87 measured barriers on flat faces, mostly of metals, r²SCAN+rVV10's median error is 26% (0.08 eV), more often too high than too low, which misses our mark of 20%. Between cases that share an adatom or a substrate and differ by over 0.1 eV, it has the right order in 169 of 186 pairs, with a mean error of 47% of the mean difference. The measurements have errors too, and those of different laboratories sometimes differ severalfold. On the 67 that all three have, the median errors are 25% in r²SCAN+rVV10, 26% in PBEsol and 19% in RPBE.", "Against 26 measured adsorption energies of metal atoms, nearly all on metals, r²SCAN+rVV10's median error is 26% (0.53 eV; always guessing the measured median gives 15%), and it binds too strongly in 21. That misses our mark of 10%.", "A harder search from other starts, begun on another potential, was made for 24 random cases of this sort. It changed none of 31 barriers by over 0.03 eV, and 2 more had a value in only one of the searches. Rearranged structures are only met by chance, and it met one over 0.1 eV below the usual search's lowest in 1 of those cases. In one its lowest site was 1.6 eV (20%) higher.", "In 15 random cases on flat metals, two more layers with a finer k-mesh and more vacuum changed barriers by a mean of 0.01 eV (2% of their mean size) and at most 0.03 eV, and adsorption energies by a mean of 0.04 eV (1% or less of their mean size) and at most 0.14 eV. In 1 case the larger cell gave no barrier. In one more the two cells' lowest sites were unlike structures, 2.8 eV apart.", "In 11 random cases on flat metals, a wider cell changed barriers by a mean of 0.01 eV (3% of their mean size) and at most 0.07 eV, and adsorption energies by a mean of 0.04 eV (1% of their mean size) and at most 0.11 eV. In one more the two cells' lowest sites were unlike structures, 1.1 eV apart."], "meanings": "An adsorption energy is from the clean slab and the free atom, and is negative where the atom binds. A barrier for hopping is the highest saddle on the lowest route that was found from the adatom's lowest site to a copy of it, less that site's energy. A structure counts as rearranged, and not as a site, if an atom of the slab has left its place, or if the adatom lies over 2 Å below where it would touch the slab from above (by covalent radii).", "doubts": ["Some of these results are doubtful; see the notes after them."], "energies_eV": {"barrier for hopping, in the easiest direction": {"r²SCAN+rVV10": 0.105, "PBEsol": 0.092, "RPBE": 0.086}, "adsorption energy": {"r²SCAN+rVV10": -4.011, "PBEsol": -4.131, "RPBE": -3.279}}, "agreement_between_methods": ["The barrier for hopping spans 0.019 eV among these 3 methods, or 20% of their mean size.", "The adsorption energy spans 0.852 eV among these 3 methods, or 22% of their mean size.", "They agree on the sign of each energy that more than one of them gives."], "rates_per_second": {"about": "At 25, 100, 250 and 400 °C, for crossing one copy of that saddle from the site that its barrier counts from, by transition-state theory with no tunnelling or recrossing. Every method takes r²SCAN+rVV10's prefactors, which treat the adatom alone, on a held slab, as a quantum harmonic oscillator. The prefactors haven't been checked against measurements, and an error of 0.1 eV in a barrier changes a rate 49-fold at 25 °C and 5.6-fold at 400 °C.", "hopping, in the easiest direction": {"prefactor": "9.3e11, 9.3e11, 9.3e11, 9.3e11 (from vibrations of 0.9, 1.0 and 3.1 THz at the site, and 1.0 and 3.0 THz across the saddle)", "note": "The barrier is under 3 kT from 100 °C in PBEsol and RPBE, and from 250 °C in r²SCAN+rVV10. The motion is then no longer by separate hops, and the rate is only a scale.", "r²SCAN+rVV10": "1.6e10, 3.5e10, 9.0e10, 1.5e11", "PBEsol": "2.6e10, 5.3e10, 1.2e11, 1.9e11", "RPBE": "3.3e10, 6.4e10, 1.4e11, 2.1e11", "fastest_over_slowest": "2.1, 1.8, 1.5, 1.4"}}, "routes_in_r²SCAN+rVV10": {"barrier for hopping, in the easiest direction": "Routes of this height span the whole plane. On the corrected potential one of them has 1 move, of 2.8 Å, and advances by (2.8, 0.0) Å."}, "sites_and_saddles_in_r²SCAN+rVV10": {"lowest site": {"place": "an fcc hollow (above no atom of the second layer)", "nearest_neighbours_A": "1 Re at 2.88, 1 Re at 2.89, 1 Re at 2.92", "height_over_the_clean_slab's_outermost_atom_A": 2.45, "most_displaced_atom_of_the_slab": "Re, by 0.07 Å", "adatom's_Bader_charge_e": 0.34, "adatom's_Hirshfeld_moment_muB": 0.0, "change_in_the_work_function_eV": -0.39, "atoms_around_the_adatom_A": "Pb 0.00 0.00 0.00; Re 1.37 0.83 -2.40; Re -0.04 -1.62 -2.40; Re -1.45 0.82 -2.39; Re 2.70 -1.57 -2.46; Re -0.04 3.17 -2.46; Re -2.78 -1.57 -2.46"}, "saddle of the hop": {"energy_over_the_lowest_site_eV": 0.105, "place": "0.2 Å from an hcp hollow (above an atom of the second layer)", "nearest_neighbours_A": "1 Re at 2.86, 1 Re at 2.87, 1 Re at 3.04", "height_over_the_clean_slab's_outermost_atom_A": 2.45, "most_displaced_atom_of_the_slab": "Re, by 0.06 Å", "adatom's_Bader_charge_e": 0.34, "adatom's_Hirshfeld_moment_muB": 0.0, "change_in_the_work_function_eV": -0.39, "adatom's_rough_share_of_the_motion_along_the_path": 0.98, "atoms_around_the_adatom_A": "Pb 0.00 0.00 0.00; Re -0.21 1.51 -2.42; Re 1.21 -0.95 -2.42; Re -1.59 -0.93 -2.42; Re 2.54 1.45 -2.42; Re -2.94 1.46 -2.43; Re -0.20 -3.29 -2.44"}}, "clean_surface": {"work_function_eV": {"r²SCAN+rVV10": 5.11, "PBEsol": 5.07, "RPBE": 4.8}, "top_layer's_d_band_centre_from_the_Fermi_level_eV": {"r²SCAN+rVV10": {"Re": -0.39}}}, "free_atom": {"moment_muB": {"r²SCAN+rVV10": 2.0, "PBEsol": 2.0, "RPBE": 2.0}, "has_fractional_occupations_in": ["PBEsol"]}, "notes_on_the_results": {"doubts": ["At the saddle of the hop the curvature along the estimated path is +0.24 eV/Å² in RPBE, so it may be a shallow dip beside a slightly higher saddle."]}, "run_times": ["r²SCAN+rVV10 relaxation of a bulk metal in the DFT code (2 atoms): 15 s on 8 vCPUs (AMD EPYC).", "r²SCAN+rVV10 relaxation of a clean slab (64 atoms): 492 s on 16 vCPUs (AMD EPYC).", "search for sites and paths on the learned potential PET-MAD-S v1.6.0 (65 atoms): 138 s on 8 vCPUs (Intel Xeon).", "r²SCAN+rVV10 single points that steer the search in the DFT code, 2 runs (65 atoms): 10 to 33 s each on one H100.", "search for sites and paths on the learned potential PET-OMAD-S v1.0.0, corrected to the DFT points so far, 2 runs (65 atoms): 134 to 198 s each on 8 vCPUs (Intel Xeon).", "r²SCAN+rVV10 points that settle a minimum, and its search for lower states, in the DFT code (65 atoms): 39 s on one H100.", "r²SCAN+rVV10 points that settle a saddle, and its search for lower states, in the DFT code (65 atoms): 60 s on one H100.", "r²SCAN+rVV10 single point of a clean slab, with the search for lower states, in the DFT code (64 atoms): 367 s on 16 vCPUs (AMD EPYC).", "r²SCAN+rVV10 states of a free atom in the DFT code (1 atoms): 122 s on 8 vCPUs (AMD EPYC).", "r²SCAN+rVV10 single points for the adatom's vibrations in the DFT code, 2 runs (65 atoms): 19 to 32 s each on one H100.", "PBEsol relaxation of a bulk metal in the DFT code (2 atoms): 9 s on 8 vCPUs (AMD EPYC).", "PBEsol relaxation of a clean slab, 2 runs (64 atoms): 19 to 189 s each on 16 vCPUs (AMD EPYC).", "PBEsol single point of a clean slab, with the search for lower states, in the DFT code (64 atoms): 184 s on 16 vCPUs (AMD EPYC).", "PBEsol states of a free atom in the DFT code (1 atoms): 67 s on 8 vCPUs (AMD EPYC).", "PBEsol points that settle a minimum, and its search for lower states, in the DFT code (65 atoms): 48 s on one H100.", "PBEsol points that settle a saddle, and its search for lower states, in the DFT code (65 atoms): 30 s on one H100.", "RPBE relaxation of a bulk metal in the DFT code (2 atoms): 8 s on 8 vCPUs (AMD EPYC).", "RPBE relaxation of a clean slab, 2 runs (64 atoms): 14 to 177 s each on 16 vCPUs (AMD EPYC).", "RPBE single point of a clean slab, with the search for lower states, in the DFT code (64 atoms): 188 s on 16 vCPUs (AMD EPYC).", "RPBE states of a free atom in the DFT code (1 atoms): 34 s on 8 vCPUs (AMD EPYC).", "RPBE points that settle a minimum, and its search for lower states, in the DFT code (65 atoms): 27 s on one H100.", "RPBE points that settle a saddle, and its search for lower states, in the DFT code (65 atoms): 48 s on one H100."]}